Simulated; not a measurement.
{"formula": "TiTa5W6", "space_group": "Immm", "property": "Bader charges", "method": {"name": "r²SCAN, with Bader's analysis of the density", "program": "our DFT code", "known_error": "In our tests on over 100 crystals, our DFT code's and VASP's mean charges of an element differed by 0.01 e in the median, and by about 0.3 e at most, in perchlorates, where our DFT code's match a calculation with all the electrons."}, "notes": ["Sites are numbered by element in the order of the structure's list, and are given only where an element's atoms differ by 0.05 e or more.", "A Bader charge is not an oxidation state: in a salt it's usually smaller, and in an alloy it also counts how the atoms share the space.", "Our own script averages the atoms' charges, and gives any maximum of the density on a bond between two like atoms of a non-metal or metalloid to those atoms.", "Electrons between the atoms, as in an electride, count as an atom's unless the density has a maximum there.", "The values leave out spin–orbit coupling."], "values": {"mean_charges_e": {"Ti": 1.26, "Ta": 0.65, "W": -0.75}, "charges_of_unlike_sites_e": {"Ta1": 0.63, "Ta2": 0.69, "Ta3": 0.63}, "mean_basin_volumes_Å3": {"Ti": 9.8, "Ta": 14.8, "W": 19.4}}, "structure": {"cell": {"a": 4.55, "b": 6.441, "c": 13.647}, "sites": [["Ti", "2a", 0, 0, 0], ["Ta", "2d", 0.5, 0, 0.5], ["Ta", "4i", 0, 0, 0.3331], ["Ta", "4j", 0.5, 0, 0.165], ["W", "4h", 0, 0.2501, 0.5], ["W", "8l", 0, 0.25, 0.1665]], "relaxed_in": "r²SCAN", "starting_structure": "a calculated one from the Alexandria database"}, "ground_state": {"method": "r²SCAN", "program": "our DFT code", "energy_above_hull_meV_per_atom": 42, "magnetic_order": "none"}, "run_times": {"this_property": ["Our DFT code, r²SCAN single point with Bader charges (12 atoms, 480 k-points): 22 s on 16 vCPUs (AMD EPYC)."]}}